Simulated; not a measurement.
{"formula": "Bi7Nb3O18", "space_group": "P1", "property": "point defect", "of": {"defect": "Cr on Nb's site", "site": ["Nb", "1a", 0.828, 0.6408, 0.7931]}, "method": {"name": "HSE06 supercell at one k-point, with the atoms held where r²SCAN left them after a search in PBEsol, and corrected for its size", "program": "VASP 6.6.1, with our DFT code for the band gap and the permittivities, and pydefect 0.10.1 for the correction", "known_error": "Twelve levels of V to Ni in five semiconductors, none an oxide or halide, lay 0.2 eV too near the valence band on average and up to 0.75."}, "notes": ["VASP then ran HSE06 on four of the defect's structures and on the perfect cell, with the atoms held. Those are the states that were stable in r²SCAN or might become so, and the hybrid hasn't tested any other charge. The valence-band top is the perfect cell's highest level, moved by r²SCAN's step from its k-point to the true top, and the gap of 3.3 eV is HSE06's by our DFT code. These values leave out spin–orbit coupling, which hardly changes the ground state's gap.", "Where Cr has a partly filled d or f shell, its levels are less sure, since its structures and spins are r²SCAN's, and a hybrid too can misplace such a shell.", "Only the nearest neighbours are listed, so longer bonds may be left out.", "In such a compound of Bi and Nb, HSE06's gap may be too wide as well as too narrow, and the levels' depths err with it."], "caution": "Some of these results are doubtful; see the notes after them.", "values": {"host_band_gap_eV": 3.25, "stable_charges": [1, 0, -1, -2], "transition_levels": [{"charges": "+1/0", "above_valence_band_eV": 0.48, "below_conduction_band_eV": 2.77}, {"charges": "0/-1", "above_valence_band_eV": 0.99, "below_conduction_band_eV": 2.27}, {"charges": "-1/-2", "above_valence_band_eV": 1.3, "below_conduction_band_eV": 1.95}]}, "structure": {"cell": {"a": 6.668, "b": 7.623, "c": 16.656, "alpha": 103.24, "beta": 94.14, "gamma": 89.88}, "sites": [["Bi", "1a", 0, 0, 0], ["Bi", "1a", 0.0015, 0.4763, 0.9748], ["Bi", "1a", 0.1232, 0.5371, 0.6171], ["Bi", "1a", 0.1406, 0.034, 0.585], ["Bi", "1a", 0.2925, 0.9032, 0.7952], ["Bi", "1a", 0.3558, 0.3866, 0.7932], ["Bi", "1a", 0.4653, 0.7543, 0.0148], ["Bi", "1a", 0.4717, 0.2506, 0.0156], ["Bi", "1a", 0.6207, 0.8027, 0.6151], ["Bi", "1a", 0.6341, 0.2884, 0.5858], ["Bi", "1a", 0.6558, 0.0942, 0.1995], ["Bi", "1a", 0.7116, 0.5876, 0.1878], ["Bi", "1a", 0.9094, 0.7052, 0.4107], ["Bi", "1a", 0.9807, 0.2176, 0.4032], ["Nb", "1a", 0.1827, 0.8373, 0.1869], ["Nb", "1a", 0.1871, 0.3336, 0.1899], ["Nb", "1a", 0.4289, 0.4612, 0.4153], ["Nb", "1a", 0.4283, 0.9552, 0.409], ["Nb", "1a", 0.828, 0.6408, 0.7931], ["Nb", "1a", 0.832, 0.1337, 0.7889], ["O", "1a", 0.1171, 0.5028, 0.4337], ["O", "1a", 0.1224, 0.9274, 0.4429], ["O", "1a", 0.1278, 0.5774, 0.7581], ["O", "1a", 0.1327, 0.1736, 0.7752], ["O", "1a", 0.1322, 0.5953, 0.1989], ["O", "1a", 0.1592, 0.312, 0.0578], ["O", "1a", 0.1628, 0.7367, 0.0595], ["O", "1a", 0.2405, 0.0745, 0.1568], ["O", "1a", 0.2865, 0.8257, 0.6622], ["O", "1a", 0.3016, 0.9282, 0.2965], ["O", "1a", 0.3054, 0.9779, 0.9635], ["O", "1a", 0.3088, 0.3613, 0.2959], ["O", "1a", 0.3125, 0.4678, 0.9316], ["O", "1a", 0.3326, 0.3179, 0.644], ["O", "1a", 0.3511, 0.217, 0.4355], ["O", "1a", 0.4593, 0.9723, 0.5348], ["O", "1a", 0.4656, 0.6941, 0.39], ["O", "1a", 0.4696, 0.562, 0.5333], ["O", "1a", 0.4891, 0.3628, 0.1545], ["O", "1a", 0.4911, 0.7858, 0.1557], ["O", "1a", 0.5519, 0.0939, 0.8005], ["O", "1a", 0.5569, 0.6995, 0.7945], ["O", "1a", 0.6403, 0.0342, 0.0708], ["O", "1a", 0.6926, 1.0045, 0.3986], ["O", "1a", 0.6964, 0.3936, 0.3994], ["O", "1a", 0.7347, 0.5231, 0.0625], ["O", "1a", 0.7759, 0.1363, 0.6702], ["O", "1a", 0.7879, 0.5348, 0.6638], ["O", "1a", 0.8018, 0.4079, 0.8187], ["O", "1a", 0.8816, 0.7772, 0.5374], ["O", "1a", 0.8963, 0.8797, 0.7609], ["O", "1a", 0.9068, 0.1592, 0.9102], ["O", "1a", 0.9094, 0.8968, 0.1963], ["O", "1a", 0.9101, 0.2941, 0.2004], ["O", "1a", 0.9254, 0.7499, 0.9043], ["O", "1a", 0.9693, 0.2602, 0.5312]], "relaxed_in": "r²SCAN", "starting_structure": "a guess, made by putting other elements into another crystal's structure, and relaxing or resizing it with learned potentials"}, "ground_state": {"method": "r²SCAN", "program": "our DFT code", "energy_above_hull_meV_per_atom": 1, "magnetic_order": "none"}, "notes_on_the_results": {"notes": ["Charges from +1 to −3 were calculated, in a supercell of 112 atoms whose images lie 10.1 Å apart. There, at one mean-value k-point, away from Γ, VASP relaxed 26 defect structures with PBEsol, and then, with r²SCAN, the best at each charge that the defect held. A relaxation stops, often at its first step in the second functional, once it is predicted to gain under 4 meV more in the first or 8 meV in the second, and that gain is counted. One that runs out of steps may have up to 50 meV left. The size correction (after Kumagai and Oba) uses a static permittivity of 44 to 188 by axis. Of three sites it is on the one that is lowest at a charge of +1, by 0.22 and 0.31 eV in PBEsol. Its other charges were started only there, and on another site its levels may differ. Of the six sites that Nb has, only three were calculated.", "As the Fermi level rises through the gap, the defect's charge goes from +1 to 0, then −1, then −2. (+1/0) lies 0.48 eV above the valence-band top and 2.77 eV below the conduction-band bottom. (0/−1) lies 0.99 eV above the valence-band top and 2.27 eV below the conduction-band bottom. (−1/−2) lies 1.30 eV above the valence-band top and 1.95 eV below the conduction-band bottom.", "Counting from the valence-band top, the study from r²SCAN's energies, in the same gap, has (+1/0) at 1.05 eV; (0/−1) at 1.40 eV; (−1/−2) at 1.66 eV.", "At a charge of +1, it has 6 O at 1.67 to 2.08 Å, where Nb had 6 O at 1.86 to 2.15 Å. At a charge of 0, with one unpaired electron and 80% of the atoms' spin on one Cr, it has 6 O at 1.65 to 2.11 Å, where Nb had 6 O at 1.86 to 2.15 Å. At a charge of −1, with two unpaired electrons and 90% of the atoms' spin on one Cr, it has 6 O at 1.77 to 2.09 Å, where Nb had 6 O at 1.86 to 2.15 Å. At a charge of −2, with three unpaired electrons and 95% of the atoms' spin on one Cr, it has 6 O at 1.96 to 2.07 Å, where Nb had 6 O at 1.86 to 2.15 Å.", "At a charge of +1, HSE06 leaves a force of 1.3 eV/Å, net of any in the perfect cell, on an atom, so that state might gain up to some tenths of an eV by relaxing.", "The remaining notes are on the crystal's structure and ground state.", "Without spin–orbit coupling, a wide gap in r²SCAN of an oxide of Bi is typically within about 10% of the measured edge of absorption."]}, "run_times": {"this_property": ["Our DFT code, r²SCAN single point (56 atoms, 12 k-points): 19 s on 16 vCPUs (AMD EPYC).", "Our DFT code, HSE06 single point with band energies (56 atoms, 12 k-points, bands at 2 k-points): 11 min on 32 vCPUs (AMD EPYC).", "Our DFT code, r²SCAN single point with band energies (56 atoms, 32 k-points, bands at 4 k-points): 67 s on 16 vCPUs (Intel Xeon).", "Our DFT code, r²SCAN DFPT Γ-point phonons, permittivity and Born charges with their ground state (56 atoms, 24 k-points, further k-points of its own for the field's response): 92 min on 16 vCPUs (AMD EPYC).", "pydefect, finite-size charge corrections, 29 runs: 2 to 4 s each on 4 vCPUs, summing to 71 s.", "Its runs, timed or not, include those on the perfect crystal, and the semilocal search for the defect's structures."]}}